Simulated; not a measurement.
{"material": "amorphous ZrSiO₄", "defect": "Ge in place of Si", "method": "These results are calculated by density functional theory, in the hybrid HSE06 unless a key names another functional. The film is modelled by 6 periodic cells, with no surface, which were chosen from 8 for a low energy, a wide gap and few dangling bonds. First the learned potential PET-MAD-S 1.6 quenched them from the melt at about 70 K/ps, with springs to keep hot anions from pairing. r²SCAN then aged each by keeping whichever of over 100 local disturbances lowered it, and r²SCAN+rVV10 relaxed it to zero stress. Plain r²SCAN then relaxed its atoms once more. Each site is a random Si atom of a cell. The film only relaxes about the defect, and isn't melted or annealed with it, so an impurity that was there during growth may be bonded otherwise. Our plane-wave PAW DFT code relaxed each charge at fixed volume and spin, first in r²SCAN (500 eV) from distorted starts and from the neighbouring charges' structures, and then in HSE06 (450 eV) from the best of those, at Γ. Spin–orbit coupling and zero-point motion are left out. Charged cells have Kumagai and Oba's correction, and vertical levels that of Gake et al., both in our own code, with the film's dielectric constants from perturbation theory in r²SCAN, at Γ in one to three of its cells.", "known_error": "In our tests, mostly on vacancies, H and main-group guests in oxides and nitrides, a site's thermodynamic level in HSE06 moved by 0.05 eV in VASP at the same structures (root mean square), by 0.2 in a cell four times as large, and by 0.2 with 60% more starts, which moved a mean of six sites by 0.1. Most hardly moved, and a few by 1 eV or more. Those starts moved HSE06's vertical levels by 0.4 eV, and formation energies in both HSE06 and r²SCAN by 0.2, apart from two sites in Si₃N₄. Where we compared them, HSE06's gaps of such cells lay from about 1.5 eV under measured ones (SiO₂ and AlN) to about 1 over (Nb₂O₅), so whether a level near an edge is in a real film's gap isn't settled.", "check_against_measurements": "In HSE06, eleven vertical levels in amorphous oxides were 0.9 eV from measured absorption, photoemission and detrapping energies (root mean square), which misses our bar of 0.6, though an absorption also has the attraction that these leave out. The error in a change was 1.2 eV, against 2.1 for predicting none. HSE06's thermodynamic levels in two silicate glasses failed against redox potentials in melts: under 80% of pairs were in order, and changes were worse than predicting none. A melt compensates each charge and these cells don't, and the errors follow the defect's charge, by about 1 eV for each unit.", "definitions": "A level is the Fermi level at which two relaxed charges are equal in energy, whatever barrier lies between them. A vertical level keeps the atoms of its first charge, and has no attraction between electron and hole. Each method's edges are its own highest filled and lowest empty levels of the same cell with nothing added. They can be tail states, and they and the film's own traps can lie on the miscoordinated atoms that a fast quench leaves. U is the level at which a charge gains an electron less that at which it loses one. It is given only at sites where every carrier is on or beside the defect, and the spin on the Ge changes in both steps with no bond between anions made or broken, so its mean needn't be the difference of the mean levels. A carrier counts as spread if under about half of it lies in a sphere of 15 atoms' volume. So small a cell can't hold a shallow, hydrogen-like state. A state with no unpaired electron is spin-restricted. Each method has its own state of each charge, which is the lowest that it found, except that one with a spread carrier has to be 0.7 eV lower to count, and one with a carrier trapped elsewhere 0.5 eV. Charges that weren't tried can be lower, as the film itself can trap further carriers. A bond is any contact within 0.45 Å of the covalent radii's sum that no third atom bridges at over 80°. Formation energies have the Fermi level at the method's own valence edge, and exchange atoms with Ge and Si. They leave out what the glass itself gained, where undoing the defect shows a gain. If the Ge held all the change, its formal valence would be the charge plus 4. An atom's spin or share is that in its Voronoi cell.", "charges_tried": ["+1", "0", "−1", "−2"], "site": "6 of 6", "place_angstrom": [1.6, 1.04, 0.66], "bonds_of_the_Si_that_was_there_in_r2scan": "O at 1.59, O at 1.64, O at 1.65, O at 1.66 Å", "the_host_cells_atoms_by_number_of_bonds_in_r2scan": {"O": {"2": 35, "3": 34, "4": 3}, "Si": {"4": 18}, "Zr": {"5": 2, "6": 10, "7": 6}}, "structure_before_relaxing_made_from_the_r2scan_host": {"lattice_angstrom": [[11.493, 0.127, -0.229], [0.129, 11.53, 0.532], [-0.223, 0.533, 11.874]], "positions_angstrom": {"O1": [0.69, 11.19, 5.48], "O2": [3.76, 3.92, 1.26], "O3": [10.2, 10.14, 3.83], "O4": [6.95, 8.45, 7.84], "O5": [6.27, 6.02, 8.61], "O6": [3.19, 11.39, 8.85], "O7": [3.93, 5.15, 7.48], "O8": [8.71, 8.94, 1.39], "O9": [8.44, 11.08, 5.5], "O10": [2.68, 10.1, 6.4], "O11": [10.08, 3.16, 7.82], "O12": [5.23, 7.72, 4.8], "O13": [10.98, 7.57, 9.25], "O14": [10.46, 5.07, 10.06], "O15": [11.54, 8.64, 5.4], "O16": [4.95, 1.86, 7.53], "O17": [3.82, 9.1, 10.24], "O18": [7.54, 11.36, 7.92], "O19": [10.24, 3.72, 0.63], "O20": [3.02, 7.05, 5.9], "O21": [3.48, 1.28, 5.2], "O22": [6.88, 4.84, 4.14], "O23": [6.75, 7.47, 2.42], "O24": [1.28, 9.05, 11.17], "O25": [6.57, 9.98, 9.75], "O26": [8.97, 4.36, 5.8], "O27": [11.13, 8.78, 13.45], "O28": [5.29, 3.03, 3.14], "O29": [2.55, 6.64, 0.9], "O30": [4.29, 5.33, 4.16], "O31": [8.18, 4.93, 10.75], "O32": [4.55, 6.66, 10.72], "O33": [1.39, 9.73, 3.57], "O34": [9.21, 3.63, 3.26], "O35": [4.28, 10.37, 4.34], "O36": [6.21, 10.03, 1.52], "O37": [0.1, 1.9, 9.8], "O38": [2.37, 0.59, 2.05], "O39": [9.17, 9.41, 8.63], "O40": [11.55, 9.71, 7.76], "O41": [2.96, 7.49, 3.36], "O42": [4.43, 7.83, 7.79], "O43": [8.82, 8.46, 5.57], "O44": [0.95, 11.07, 9.72], "O45": [5.23, 10.45, 7.42], "O46": [7.61, 9.39, 3.67], "O47": [5.19, 3.4, 5.66], "O48": [7.07, 6.38, 6.16], "O49": [8.57, 1.82, 6.14], "O50": [11.35, 6.31, 6.96], "O51": [7.18, 7.32, 10.57], "O52": [2.22, 6.84, 8.62], "O53": [2.78, 11.99, 0.08], "O54": [0.15, 0.36, 0.32], "O55": [9.56, 6.41, 0.81], "O56": [5.38, 3.83, 9.91], "O57": [4.55, 0.02, 10.54], "O58": [10.07, 11.45, 10.59], "O59": [1.4, 2.62, 0.62], "O60": [7.43, 3.57, 7.74], "O61": [6.29, 3.94, 0.83], "O62": [5.07, 1.53, 1.05], "O63": [3.18, 9.65, 1.08], "O64": [9.4, 2.46, 10.74], "O65": [1.08, 3.78, 8.33], "O66": [8.83, 6.71, 8.18], "O67": [0.55, 1.43, 7.18], "O68": [9.76, 8.74, 11.14], "O69": [8.99, 6.11, 3.79], "O70": [1.56, 5.66, 10.85], "O71": [0.67, 4.98, 2.42], "O72": [6.17, 1.0, 5.34], "Si73": [4.84, 1.78, 5.86], "Si74": [0.12, 2.5, 8.3], "Si75": [5.39, 4.18, 4.24], "Si76": [7.24, 8.97, 2.07], "Si77": [8.52, 4.61, 4.3], "Si78": [9.54, 4.05, 10.99], "Si79": [10.55, 1.3, 10.58], "Si80": [7.65, 9.83, 8.53], "Si81": [5.1, 3.08, 1.51], "Si82": [3.36, 6.64, 7.47], "Si83": [7.32, 6.81, 7.65], "Si84": [8.76, 3.23, 6.93], "Si85": [0.22, 9.81, 4.7], "Si86": [9.93, 8.02, 0.87], "Si87": [7.61, 0.58, 5.95], "Si88": [3.86, 6.85, 4.49], "Si89": [8.87, 9.81, 4.64], "Zr90": [2.65, 11.39, 4.5], "Zr91": [10.99, 9.79, 9.79], "Zr92": [1.9, 8.35, 1.93], "Zr93": [1.38, 11.11, 7.67], "Zr94": [9.2, 6.89, 10.25], "Zr95": [5.49, 4.02, 8.0], "Zr96": [1.93, 4.5, 0.93], "Zr97": [0.52, 5.55, 8.96], "Zr98": [2.58, 10.75, 10.82], "Zr99": [4.62, 11.22, 1.19], "Zr100": [10.51, 8.03, 7.04], "Zr101": [10.24, 4.96, 2.11], "Zr102": [5.49, 8.12, 9.6], "Zr103": [6.39, 4.79, -0.94], "Zr104": [2.58, 7.43, 10.82], "Zr105": [4.42, 9.31, 6.1], "Zr106": [7.33, 7.28, 4.37], "Zr107": [5.13, 11.56, 9.09], "Ge108": [1.6, 1.04, 0.66]}}, "gap_in_hse06_ev": 5.68, "gap_in_r2scan_ev": 4.44, "levels": [{"charges": "+1/0", "above_valence_edge_in_hse06_ev": 0.69, "below_conduction_edge_in_hse06_ev": 4.98, "above_valence_edge_in_r2scan_ev": 0.05, "notes_on_hse06": ["Here the spin changes on the atoms beside the Ge, and hardly on the Ge itself."]}, {"charges": "0/−1", "above_valence_edge_in_hse06_ev": 5.05, "below_conduction_edge_in_hse06_ev": 0.63, "above_valence_edge_in_r2scan_ev": 4.12}, {"charges": "−1/−2", "above_valence_edge_in_hse06_ev": 3.91, "below_conduction_edge_in_hse06_ev": 1.77, "above_valence_edge_in_r2scan_ev": 3.11}, {"charges": "0/−2", "above_valence_edge_in_hse06_ev": 4.48, "below_conduction_edge_in_hse06_ev": 1.2, "above_valence_edge_in_r2scan_ev": 3.61}], "vertical_levels": [{"from_charge": "+1", "to_charge": "0", "above_valence_edge_in_hse06_ev": 2.78, "below_conduction_edge_in_hse06_ev": 2.9}, {"from_charge": "−1", "to_charge": "0", "above_valence_edge_in_hse06_ev": 2.0, "below_conduction_edge_in_hse06_ev": 3.67}, {"from_charge": "−1", "to_charge": "−2", "above_valence_edge_in_hse06_ev": 5.64, "below_conduction_edge_in_hse06_ev": 0.03}, {"from_charge": "−2", "to_charge": "−1", "above_valence_edge_in_hse06_ev": 2.3, "below_conduction_edge_in_hse06_ev": 3.38}], "u_by_charge_in_hse06_ev": {"−1": -1.14}, "states_in_hse06": [{"charge": "+1", "unpaired_electrons": 1, "carriers": "on or beside the defect", "lowest_of_the_charges_tried_at_fermi_levels": "below 0.69 eV", "formation_energy_in_r2scan_ev": 3.61, "correction_included_in_hse06_ev": 0.21, "bonds_of_the_added_Ge": "O at 1.73, O at 1.74, O at 1.75, O at 1.76 Å", "atoms_with_most_spin": [{"atom": "O59", "spin": 0.5, "from_the_added_atom_angstrom": 1.7, "bonds": "Ge at 1.75, Zr at 2.04 Å"}, {"atom": "O2", "spin": 0.46, "from_the_added_atom_angstrom": 3.3, "bonds": "Si at 1.66, Zr at 2.06 Å"}], "other_minima": [{"uncorrected_energy_over_this_in_hse06_ev": 0.06, "unpaired_electrons": 1}, {"uncorrected_energy_over_this_in_hse06_ev": 0.12, "unpaired_electrons": 1, "carriers": "some trapped elsewhere in the film"}], "unpaired_electrons_tried_in_either_method": [1], "starts": {"HSE06": 3, "r²SCAN": 9}, "largest_force_ev_per_angstrom": 0.028, "relaxed_positions_of_atoms_that_moved_over_0.15_angstrom": {"O2": [3.43, 3.77, 1.08], "O14": [10.32, 5.14, 9.87], "O19": [10.82, 4.09, 0.47], "O22": [6.79, 4.75, 4.05], "O26": [8.99, 4.18, 5.57], "O27": [11.15, 8.94, 13.36], "O28": [5.03, 3.04, 3.05], "O31": [8.27, 5.04, 11.12], "O34": [9.1, 3.69, 2.96], "O35": [4.35, 10.28, 4.47], "O38": [2.7, 0.38, 2.07], "O55": [9.55, 6.58, 0.83], "O56": [5.55, 3.8, 9.89], "O59": [1.56, 2.65, 1.1], "O61": [5.95, 4.11, 0.81], "O64": [9.46, 2.62, 10.93], "O70": [1.34, 5.74, 10.88], "O71": [0.58, 5.29, 2.56], "Si77": [8.42, 4.53, 4.13], "Si78": [9.67, 4.2, 11.05], "Si81": [4.89, 3.07, 1.43], "Si86": [9.93, 8.18, 0.83], "Zr90": [2.74, 11.31, 4.58], "Zr96": [1.58, 4.69, 0.95], "Zr101": [10.19, 5.16, 2.1], "Ge108": [1.68, 0.95, 0.75]}}, {"charge": "0", "unpaired_electrons": 0, "lowest_of_the_charges_tried_at_fermi_levels": "above 0.69 eV and below 4.48 eV", "formation_energy_in_r2scan_ev": 3.66, "bonds_of_the_added_Ge": "O at 1.70, O at 1.75, O at 1.76, O at 1.77 Å", "unpaired_electrons_tried_in_either_method": [0], "starts": {"HSE06": 1, "r²SCAN": 9}, "largest_force_ev_per_angstrom": 0.004, "relaxed_positions_of_atoms_that_moved_over_0.15_angstrom": {"O54": [0.01, 0.28, 0.29], "O59": [1.26, 2.74, 0.6]}}, {"charge": "−1", "unpaired_electrons": 1, "carriers": "on or beside the defect", "formation_energy_in_r2scan_ev": 7.78, "correction_included_in_hse06_ev": 0.07, "bonds_of_the_added_Ge": "O at 1.75, O at 1.80, O at 1.80 Å", "atoms_with_most_spin": [{"atom": "Ge108", "spin": 0.55}, {"atom": "O38", "spin": 0.12, "from_the_added_atom_angstrom": 2.5, "bonds": "Zr at 1.94, Zr at 2.05 Å"}], "unpaired_electrons_tried_in_either_method": [1], "starts": {"HSE06": 1, "r²SCAN": 13}, "largest_force_ev_per_angstrom": 0.014, "relaxed_positions_of_atoms_that_moved_over_0.15_angstrom": {"O10": [2.71, 9.96, 6.56], "O11": [10.15, 3.22, 7.69], "O18": [7.6, 11.25, 7.84], "O19": [10.05, 3.63, 0.58], "O21": [3.53, 1.19, 5.33], "O35": [4.48, 10.2, 4.64], "O38": [3.17, 0.39, 2.27], "O42": [4.45, 7.65, 7.88], "O45": [5.2, 10.27, 7.68], "O53": [2.67, 11.9, 0.22], "O54": [-0.24, 0.22, 0.1], "O58": [9.9, 11.52, 10.18], "O59": [1.21, 2.66, 0.55], "O61": [6.23, 4.1, 0.83], "O62": [5.26, 1.6, 0.87], "O64": [9.26, 2.53, 10.48], "Si79": [10.37, 1.31, 10.33], "Si82": [3.36, 6.5, 7.52], "Zr90": [2.87, 11.25, 4.58], "Zr99": [4.57, 11.33, 1.3], "Zr105": [4.42, 9.15, 6.31], "Ge108": [1.26, 0.94, 0.81]}}, {"charge": "−2", "unpaired_electrons": 0, "carriers": "on or beside the defect", "lowest_of_the_charges_tried_at_fermi_levels": "above 4.48 eV", "formation_energy_in_r2scan_ev": 10.89, "correction_included_in_hse06_ev": 0.44, "bonds_of_the_added_Ge": "O at 1.84, O at 1.86, O at 1.99 Å", "unpaired_electrons_tried_in_either_method": [0, 2], "starts": {"HSE06": 1, "r²SCAN": 29}, "largest_force_ev_per_angstrom": 0.03, "relaxed_positions_of_atoms_that_moved_over_0.15_angstrom": {"O1": [0.85, 11.17, 5.53], "O2": [3.67, 3.76, 1.2], "O5": [6.35, 5.84, 8.55], "O7": [3.9, 4.92, 7.51], "O9": [8.52, 11.13, 5.37], "O10": [2.69, 9.91, 6.61], "O11": [10.15, 3.24, 7.66], "O12": [5.24, 7.54, 4.86], "O18": [7.48, 11.18, 7.78], "O19": [9.99, 3.61, 0.59], "O20": [3.07, 6.92, 5.99], "O21": [3.51, 1.16, 5.38], "O25": [6.7, 10.01, 9.85], "O26": [8.86, 4.28, 5.72], "O30": [4.19, 5.2, 4.17], "O33": [1.55, 9.7, 3.64], "O35": [4.57, 10.15, 4.81], "O38": [3.57, 0.33, 2.44], "O42": [4.49, 7.51, 7.92], "O45": [5.08, 10.01, 7.93], "O53": [2.7, 11.86, 0.37], "O54": [-0.25, 0.19, 0.06], "O58": [9.89, 11.55, 10.11], "O59": [1.15, 2.64, 0.45], "O61": [6.2, 4.19, 0.81], "O62": [5.34, 1.66, 0.78], "O63": [3.21, 9.49, 1.09], "O64": [9.26, 2.54, 10.46], "O71": [0.55, 4.86, 2.31], "Si79": [10.39, 1.32, 10.31], "Si82": [3.36, 6.41, 7.54], "Zr90": [2.94, 11.2, 4.6], "Zr96": [1.85, 4.36, 0.83], "Zr98": [2.55, 10.84, 10.95], "Zr99": [4.61, 11.4, 1.3], "Zr101": [10.14, 4.89, 2.01], "Zr102": [5.43, 8.28, 9.59], "Zr105": [4.36, 9.04, 6.39], "Ge108": [1.13, 0.92, 1.09]}}]}